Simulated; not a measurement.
{"formula": "Ca4Pd3Ag2", "space_group": "C2/m", "property": "electric field gradients and quadrupole couplings", "method": {"name": "r²SCAN", "program": "our DFT code", "known_error": "In our tests on 74 crystals, 83 quadrupole couplings of various elements lay typically 10% from the measured ones, and within 25% four times in five, though small ones can be far off."}, "notes": ["The gradients are for atoms at rest. Vzz is the tensor's principal value of largest size. A coupling is the size of eQVzz/h, for the isotope's tabulated quadrupole moment Q (Stone, IAEA, INDC(NDS)-0833, 2021). A site's number counts its element's sites in the structure's order."], "caution": "Some of these results are doubtful; see the notes after them.", "values": {"sites": {"Ca1": {"Vzz_1e21_V_per_m2": -0.76, "asymmetry": 0.77, "Vzz_axis": "at 53° to its shortest bond (to Pd)", "isotope": "43Ca", "quadrupole_coupling_size_MHz": 0.75, "highest_NQR_line_MHz": 0.151}, "Ca2": {"Vzz_1e21_V_per_m2": 2.41, "asymmetry": 0.34, "Vzz_axis": "at 72° to its shortest bond (to Pd)", "isotope": "43Ca", "quadrupole_coupling_size_MHz": 2.38, "highest_NQR_line_MHz": 0.503}, "Pd1": {"Vzz_1e21_V_per_m2": -5.92, "asymmetry": 0.1, "isotope": "105Pd", "quadrupole_coupling_size_MHz": 94.5, "highest_NQR_line_MHz": 28.3}, "Pd2": {"Vzz_1e21_V_per_m2": 3.82, "asymmetry": 0.57, "isotope": "105Pd", "quadrupole_coupling_size_MHz": 60.9, "highest_NQR_line_MHz": 17.3}, "Ag": {"Vzz_1e21_V_per_m2": 4.46, "asymmetry": 0.22}}}, "structure": {"cell": {"a": 10.159, "b": 4.756, "c": 8.63, "beta": 99.61}, "sites": [["Ca", "4i", 0.0782, 0, 0.3413], ["Ca", "4i", 0.3579, 0, 0.0995], ["Pd", "2a", 0, 0, 0], ["Pd", "4i", 0.3695, 0, 0.4391], ["Ag", "4i", 0.2369, 0, 0.7092]], "relaxed_in": "r²SCAN", "starting_structure": "a calculated one from the Alexandria database"}, "ground_state": {"method": "r²SCAN", "program": "our DFT code", "energy_above_hull_meV_per_atom": 89, "magnetic_order": "none"}, "notes_on_the_results": {"notes": ["The gradient at Pd1 and Pd2 is what is left of large parts that cancel. In our repeats of gradients over 0.3 × 10²¹ V/m² that passed our other checks, our DFT code's and VASP's sizes differed by over a quarter at 3 of 36 sites of Pd and 12 of 55 of Pt.", "At Pd1, Pd2 and Ag, a coarser mesh of k-points may change the gradient by up to a quarter, or by 0.04 × 10²¹ V/m² where it is small."]}, "run_times": {"this_property": ["Our DFT code, r²SCAN single point with electric field gradients, 2 runs (9 atoms): 19 s (1,080 k-points) and 37 s (1,920 k-points) on 16 vCPUs (AMD EPYC)."]}}